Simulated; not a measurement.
{"formula": "Sc2Co2Sn", "space_group": "Immm", "property": "magnetic moments under pressure", "method": {"name": "r²SCAN, from cells of slightly less and more volume with the shape and atoms relaxed, at 0 K", "program": "dft", "known_error": "In our tests of r²SCAN on three strongly magnetic metals, the net moment's fall with pressure was within 12% of the measured one in two of them, but three times too small in YFe₂, and in 29 crystals whose d ln m/d ln V was 1 or more, another meta-GGA found no magnetic order in half, and typically differed by a factor of two in the rest."}, "notes": ["The values leave out spin–orbit coupling.", "The remaining notes are on the crystal's structure and ground state.", "r²SCAN puts the magnetic metals Cr, Fe and Co too low in energy beside many of their compounds, so one that has been made can seem unstable, most of all where that element is among its competing phases.", "r²SCAN can give a metal moments that are too large, or that the real one lacks, and can choose the wrong order."], "values": {"log_moment_slope_with_log_volume": 3.14, "hydrostatic_bulk_modulus_GPa": 97.8}, "structure": {"cell": {"a": 4.201, "b": 5.28, "c": 7.782}, "sites": [["Sc", "4i", 0, 0, 0.2938], ["Co", "4g", 0, 0.2922, 0], ["Sn", "2b", 0, 0.5, 0.5]], "relaxed_in": "r²SCAN", "starting_structure": "a calculated one from the Alexandria database"}, "ground_state": {"method": "r²SCAN", "program": "dft", "energy_above_hull_meV_per_atom": 81, "magnetic_order": "ferromagnetic"}, "notes_on_the_results": {"notes": ["With 2% less and more volume (steps of 0.02 in ln V), and the shape and atoms relaxed, in the same magnetic order, the pressure changes by +2.06 and −1.85 GPa, which is a bulk modulus of 97.8 GPa. Each 1% of volume changes a by 0.14%, b by 0.27% and c by 0.59%.", "The integral of the spin density's size, which is 0.81 μB per atom, changes by −6.04% when squeezed and by +6.52% when stretched, so d ln m/d ln V is 3.14. The net moment changes by −0.003 and +0.023 μB per formula unit."]}, "run_times": {"this_property": ["r²SCAN relaxation in a fixed cell, 8 runs (5 atoms, 1,152 k-points, spin-polarised): from 8 s (1 step) to 33 s (4 steps) on 16 vCPUs, summing to 2.5 min."]}}